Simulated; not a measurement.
{"fragment": "Al(CH3)2ClF", "formula": "AlC2H6ClF", "face": "Al₃Ta(110)", "about": "Part of a network of reactions for the thermal atomic layer deposition of Al3Ta on itself. The slab was cut from the crystal at rev-vdW-DF2's lattice (a = 3.846, c = 8.550 Å), and is 8.1 Å thick, with its lowest 57% of atoms held and Al outermost. In rev-vdW-DF2 it had the lowest surface energy of 23 endings of 9 low-index faces that aren't polar, each in its smallest cell, at chemical potentials midway between those of the film's equilibria with its two neighbouring solids. In rev-vdW-DF2's tests of this slab with Cl, CO and an adatom, a finer k-mesh than the energies' moved an energy of adsorption by up to 0.01 eV (0.7%), a wider cell (where the site was the same) by 0.01 eV (0.6%), and more held layers by 0.04 eV (2.3%), where the percentages are of those energies' mean size.", "method": "Plane-wave PAW DFT. rev-vdW-DF2 made the structures and vibrations, from starts that learned potentials proposed, and r²SCAN+rVV10, optB88-vdW and RPBE are single points on those structures. optB88-vdW is close kin to rev-vdW-DF2, so their agreement shows little, and RPBE has no dispersion, so it binds large fragments too weakly. A star marks what is adsorbed. Each fragment is alone in its cell on a clean face, where a film that grows is crowded and rough. Energies are electronic, with no zero-point energy unless they say so. The slab is Al66Ta18, with its lowest 48 atoms held, in a cell of 1.40 nm² by 27.5 Å, with a dipole correction. Its k-mesh is 2×2 shifted for structures and 3×3 for energies, which are extrapolated from a Gaussian smearing of 0.2 eV. Each energy had a search for lower electronic states. rev-vdW-DF2's also tested for a magnet, and the other methods have spin only where it found one. Free molecules and solids were relaxed in rev-vdW-DF2 too, in cells and meshes of their own, and each method has one cutoff for them and the slab. Atoms count as bonded within 1.22 times the sum of their covalent radii plus 0.1 Å, and hollows of different stacking aren't told apart. Wavenumbers are with the slab held still, so by the reduced mass the stretch of a bond to one of its atoms is too low, by up to about half where that atom is much the lighter.", "search": "The learned potential PET-MAD relaxed 112 starts, which were made by docking it at random sites. It then tried 96 changes to the lowest. Another learned potential relaxed 144 more starts. DFT relaxed 5 of the proposed structures.", "known_errors": ["Against 9 binding energies of H, O and small molecules on Ru, Rh and Ir, derived from measurements, the mean absolute error was 0.33 eV (29% of the mean size) in rev-vdW-DF2, 0.49 (43%) in r²SCAN+rVV10, 0.33 (29%) in optB88-vdW and 0.29 (25%) in RPBE. In rev-vdW-DF2, all of them were too strong. RPBE's error is mostly that of NH₃ and two alkanes, which it binds too weakly or not at all. In rev-vdW-DF2, 7 differences between them of over 0.2 eV (0.61 on average) were 25% off, and 100% had the right sign. So rev-vdW-DF2 missed our pass mark (0.2 eV and 25%, with differences under 50% off and 85% right in sign). Trends between faces are barely tested. No measured case had a halogen, a precursor or a large ligand, or was on Mo or a compound.", "In all 26 whole reactions that were checked against tabulated enthalpies (of metal halides, carbonyls and RuO₄), all four methods put the way from the gaseous precursor to the film too far uphill, by a mean 1.6 to 1.9 eV a molecule (47% to 57% of the mean size). Their spread doesn't show this error, and how it's shared among the steps is unknown.", "A random 75 early fragments were searched again, about three times as hard and from another seed. In rev-vdW-DF2 that found a state over 0.1 eV lower (3% of a mean formation energy) in 6 of them, by at most 0.8 eV. The larger ones among them had had about 50 to 65 starts on PET-MAD, where later ones have 112."], "first_starts_that_became_something_else_on_PET-MAD": {"Al(CH3)2F* + Cl*": 16, "Al(CH3)ClF* + CH3*": 11, "Al(CH3)2Cl* + F*": 5, "Al(CH3)F* + CH3* + Cl*": 2}, "formation_energy_eV": {"reaction": "Al(solid) + 2 CH4(g) + HCl(g) + HF(g) → Al(CH3)2ClF* + 2 H2(g)", "rev-vdW-DF2": -3.29, "r²SCAN+rVV10": -3.39, "optB88-vdW": -3.72, "RPBE": -2.31, "range": "1.41 eV, 44% of their mean size (0.43 eV without RPBE)", "signs": "agree"}, "in_rev-vdW-DF2": {"bonded": "Cl to 1 Al; F to 1 Al", "bonds_to_the_slab_Å": {"Cl10–Al(s)": [2.42], "F11–Al(s)": [1.86]}, "own_bonds_Å": {"Al1–C2": 1.95, "Al1–C6": 1.96, "Al1–Cl10": 2.32, "Al1–F11": 1.82}, "bader_charge_e": -0.98, "bader_charges_e": {"Al1": 2.35, "C2": -0.71, "C6": -0.72, "Cl10": -0.87, "F11": -0.96}, "work_function_eV": {"clean": 4.01, "with_it": 4.31}, "largest_move_of_a_slab_atom_Å": 0.13, "structure_Å": "Al1 0.00 0.00 3.45; C2 0.36 1.32 4.84; H3 -0.34 1.23 5.68; H4 1.38 1.20 5.25; H5 0.28 2.35 4.46; C6 0.12 -1.94 3.62; H7 1.16 -2.28 3.73; H8 -0.29 -2.44 2.72; H9 -0.44 -2.32 4.49; Cl10 -2.06 0.54 2.53; F11 0.96 0.48 1.98; Al(s) -1.88 0.49 0.12; Al(s) 0.88 0.50 0.12"}, "run_times": ["a search for a fragment's poses with the learned potential PET-MAD (95 atoms): 758 s on 16 vCPUs (Intel Xeon).", "relaxations with a learned potential, and not DFT (95 atoms): 20 s on one shared H100.", "rev-vdW-DF2 relaxation of a slab, 6 runs (84 to 95 atoms): 35 to 978 s each on 16 vCPUs (AMD EPYC, Intel Xeon).", "rev-vdW-DF2 single point on a slab, with a search for lower electronic states, 3 runs (84 to 95 atoms): 17 to 272 s each on 16 vCPUs (AMD EPYC).", "r²SCAN+rVV10 single point on a slab, with a search for lower electronic states, 2 runs (84 to 95 atoms): 101 to 736 s each on 16 vCPUs (AMD EPYC, Intel Xeon).", "optB88-vdW single point on a slab, with a search for lower electronic states, 2 runs (84 to 95 atoms): 38 to 164 s each on 16 vCPUs (AMD EPYC, Intel Xeon).", "RPBE single point on a slab, with a search for lower electronic states, 2 runs (84 to 95 atoms): 43 to 64 s each on 16 vCPUs (AMD EPYC, Intel Xeon).", "rev-vdW-DF2 force constants of an adsorbate by finite differences in the DFT code, 2 runs (95 atoms): 738 to 852 s each on 16 vCPUs (Intel Xeon)."]}